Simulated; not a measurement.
{"material": "amorphous P₀.₉Nb₀.₁O₂.₅ on monolayer MoSe₂", "family": "amorphous insulators on monolayer channels", "design": {"channel": "MoSe2", "host": "P", "guest": "Nb", "share": 0.1, "nitrogen": 0}, "what": "one periodic stack of amorphous P₀.₉Nb₀.₁O₂.₅ and monolayer MoSe₂, with two interfaces", "formula": "Mo12Nb4H8O99P34Se24", "method": "A stack is periodic, with one perfect trigonal prismatic sheet of 12 formula units between the two faces of a film of the insulator. The film was melted and quenched alone by the learned potential PET-MAD, with every mass set to 25 u, and four hydrogens on each face, which extra anions balance (two H₂O in an oxide). Restraints kept it within 21 Å, the anions apart, and each hydrogen on an anion near its face. That potential, with D3's dispersion, laid the sheet on the film and set the stack's height. Then r²SCAN+rVV10 relaxed its atoms for up to about eight steps at Γ, and r²SCAN at one other k-point lined up the sheet and the film's middle by the potentials at their atoms. The insulator's edges are medians over 6 cells of the glass alone, which PET-MAD quenched and r²SCAN relaxed. They are from PBE0 with 1/ε∞ of exact exchange, in one snapshot of PET-MAD's zero-point and 300 K vibrations. The sheet is cut from the 2H crystal, as r²SCAN+rVV10 relaxes that. Its edges are the free sheet's in HSE06, each moved as spin–orbit coupling moves r²SCAN's. The code is our DFT code, but for the crystal, the spin–orbit shifts and the glass's ε∞, which are VASP's.", "check_against_measurements": {"summary": "This method failed its check, against 20 barriers for holes by photoemission on MoS₂ and WS₂ of one or more layers. A change of insulator was 1.31 eV off (root mean square), where 0.5 was allowed and predicting no change gives 1.28. The values were 1.0 eV off, and the worst, one each of TiO₂ and ZnO, 2.5 eV. Three changes of channel on silica were 0.95 eV off, against 0.57. Six conduction edges by internal photoemission were from 0.4 eV too low to 1.4 eV too high. These figures are from before hydrogen was tethered to the anions in the melt. The channel's gap, which the barrier for electrons subtracts, is unchecked, as are the density, the permittivity and the bonds.", "properties": {}}, "caveats": ["The barriers rest on the dipoles of the film's faces, which the potential and the assumed amount of hydrogen set, and the standard errors leave that out. The potential feels no long-range field, and nothing keeps a film unpolarised. So a stack's barriers are for the film's middle, between faces whose own can differ by 2 eV. An insulator that is grown on a sheet may meet it quite differently, and its screening of the sheet's gap isn't included.", "A stack has a gap if r²SCAN gives it over 0.3 eV at its one k-point. The others are averaged in, and the mean is unsound if they are the majority.", "By our own rule, a cell is partly crystallised if its cations' strongest Bragg peak is over half a perfect crystal's. Glassy ones have 0.15 to 0.4 of it, and some lie between.", "The hybrid's gaps of these glasses can miss those of real films by about 2 eV either way. Silica's is 9.9 eV against a measured 8.9 (Afanas'ev and Stesmans, 2000).", "The quick quench leaves defects in some films, such as molecules of water, or silicon with under four anions."], "this_stack": {"electron_barrier_ev": null, "hole_barrier_ev": null, "r2scan_gap_at_one_k_point_ev": 0.236}, "mean_of_all_stacks": {"electron_barrier_ev": null, "hole_barrier_ev": null, "percent_with_a_gap": 6.25}, "partly_crystallised": false, "strongest_bragg_peak_of_the_cations": 0.275, "closest_pair_across_without_hydrogen": {"atoms": "Se–O", "angstrom": 2.87}, "hydrogens_on_no_anion": 0, "oxygens_with_two_or_more_hydrogens": 2, "quench_ps": 14.7, "structure_from_learned_potential": {"lattice_angstrom": [[11.46, 0.0, 0.0], [-5.73, 9.924, 0.0], [0.0, 0.0, 27.619]], "sites_fractional": [["Mo", 0.1535, 0.646, 0.0615], ["Se", 0.8206, 0.3116, 0.0012], ["Se", 0.8203, 0.3119, 0.1215], ["Mo", 0.3206, 0.9792, 0.0607], ["Se", 0.987, 0.6438, 0.0007], ["Se", 0.9859, 0.6464, 0.1213], ["Mo", 0.1539, 0.1468, 0.0599], ["Se", 0.819, 0.8132, 0.0001], ["Se", 0.8206, 0.8119, 0.1202], ["Mo", 0.3207, 0.4793, 0.0606], ["Se", 0.9857, 0.1454, 0.0011], ["Se", 0.988, 0.145, 0.121], ["Mo", 0.4865, 0.8119, 0.0621], ["Se", 0.1532, 0.4795, 0.0014], ["Se", 0.1541, 0.4788, 0.121], ["Mo", 0.487, 0.3124, 0.0606], ["Se", 0.1537, 0.9791, 0.9999], ["Se", 0.1519, 0.978, 0.118], ["Mo", 0.6535, 0.6459, 0.0606], ["Se", 0.3213, 0.3137, 0.0002], ["Se", 0.32, 0.3125, 0.1199], ["Mo", 0.8198, 0.9788, 0.0612], ["Se", 0.4868, 0.6469, 0.001], ["Se", 0.487, 0.6443, 0.1211], ["Mo", 0.6538, 0.145, 0.0613], ["Se", 0.3208, 0.8129, 0.0024], ["Se", 0.3195, 0.8136, 0.1219], ["Mo", 0.8204, 0.4783, 0.0613], ["Se", 0.4878, 0.1456, 0.0007], ["Se", 0.4864, 0.1453, 0.1203], ["Mo", 0.9855, 0.811, 0.0596], ["Se", 0.6546, 0.4792, 0.0008], ["Se", 0.653, 0.4787, 0.1205], ["Mo", 0.987, 0.3115, 0.0614], ["Se", 0.6516, 0.9772, 0.002], ["Se", 0.654, 0.9793, 0.1215], ["O", 0.9017, 0.6366, 0.4257], ["O", 0.1152, 0.6349, 0.4109], ["Nb", 0.8599, 0.9633, 0.7827], ["P", 0.8838, 0.0773, 0.87], ["O", 0.6773, 0.1318, 0.6883], ["P", 0.4551, 0.194, 0.3991], ["O", 0.2243, 0.9105, 0.2173], ["O", 0.9655, 0.0554, 0.6387], ["O", 0.5737, 0.7181, 0.5155], ["O", 0.8324, 0.4371, 0.6568], ["O", 0.2312, 0.6963, 0.3276], ["P", 0.708, 0.4515, 0.6723], ["P", 0.2126, 0.839, 0.8185], ["O", 0.458, 0.1549, 0.3446], ["P", 0.59, 0.3205, 0.2361], ["O", 0.8358, 0.0997, 0.8184], ["O", 0.1025, 0.0782, 0.5676], ["O", 0.6338, 0.4762, 0.6355], ["O", 0.6657, 0.8157, 0.7899], ["O", 0.7947, 0.059, 0.9109], ["O", 0.1636, 0.0057, 0.2896], ["O", 0.5542, 0.0005, 0.3214], ["O", 0.5807, 0.4078, 0.281], ["O", 0.0031, 0.7433, 0.6933], ["O", 0.7081, 0.2518, 0.3388], ["P", 0.8612, 0.9689, 0.4295], ["O", 0.9358, 0.6124, 0.3337], ["P", 0.6634, 0.7593, 0.6522], ["O", 0.0591, 0.3295, 0.5869], ["O", 0.4482, 0.6608, 0.4088], ["O", 0.9564, 0.6409, 0.6009], ["O", 0.3153, 0.0608, 0.5528], ["P", 0.3302, 0.6848, 0.8558], ["P", 0.4737, 0.4596, 0.2853], ["P", 0.2355, 0.1178, 0.5353], ["O", 0.5056, 0.1575, 0.6343], ["O", 0.3152, 0.1826, 0.7553], ["O", 0.7638, 0.8859, 0.4724], ["P", 0.7367, 0.3208, 0.3903], ["O", 0.8724, 0.8057, 0.7495], ["O", 0.2248, 0.8823, 0.8723], ["O", 0.957, 0.9105, 0.4304], ["O", 0.9431, 0.8807, 0.3289], ["P", 0.5041, 0.6525, 0.5664], ["O", 0.1429, 0.0704, 0.3712], ["O", 0.0659, 0.5116, 0.637], ["O", 0.0189, 0.1222, 0.3029], ["O", 0.7253, 0.3848, 0.2151], ["O", 0.8869, 0.4, 0.573], ["O", 0.5435, 0.8702, 0.458], ["O", 0.4683, 0.2757, 0.2053], ["O", 0.1079, 0.8073, 0.4651], ["O", 0.0322, 0.2019, 0.877], ["O", 0.6635, 0.9654, 0.5397], ["P", 0.1389, 0.8563, 0.6674], ["O", 0.8126, 0.7692, 0.6604], ["Nb", 0.8239, 0.0988, 0.6614], ["O", 0.6309, 0.321, 0.7051], ["P", 0.4358, 0.3978, 0.5142], ["P", 0.2853, 0.4943, 0.7838], ["O", 0.0006, 0.5632, 0.4951], ["O", 0.081, 0.7687, 0.7956], ["Nb", 0.391, 0.4682, 0.3991], ["P", 0.6809, 0.727, 0.2457], ["O", 0.9097, 0.1111, 0.4253], ["P", 0.5699, 0.1329, 0.316], ["O", 0.3369, 0.3638, 0.2707], ["O", 0.2603, 0.3471, 0.7915], ["O", 0.082, 0.9212, 0.6325], ["O", 0.213, 0.1298, 0.2108], ["O", 0.1982, 0.964, 0.7125], ["P", 0.2181, 0.7485, 0.3735], ["O", 0.6636, 0.8207, 0.2141], ["P", 0.9409, 0.5112, 0.6132], ["P", 0.5638, 0.6859, 0.8159], ["O", 0.5426, 0.3671, 0.5056], ["O", 0.8195, 0.111, 0.2125], ["O", 0.4439, 0.5941, 0.7785], ["O", 0.6123, 0.6102, 0.8431], ["O", 0.2312, 0.8124, 0.653], ["P", 0.4023, 0.7408, 0.4412], ["O", 0.7933, 0.699, 0.2399], ["O", 0.2983, 0.7632, 0.8145], ["P", 0.3206, 0.0565, 0.744], ["O", 0.9055, 0.2375, 0.5124], ["O", 0.7009, 0.9083, 0.6478], ["O", 0.0039, 0.9224, 0.218], ["O", 0.0681, 0.0953, 0.7779], ["O", 0.7647, 0.8879, 0.3824], ["O", 0.3895, 0.4487, 0.4709], ["O", 0.5987, 0.229, 0.4188], ["O", 0.1769, 0.8591, 0.3761], ["O", 0.2989, 0.2761, 0.5354], ["P", 0.914, 0.2771, 0.5622], ["O", 0.7626, 0.674, 0.3669], ["P", 0.6365, 0.8726, 0.5004], ["O", 0.6973, 0.7897, 0.3029], ["O", 0.2233, 0.1699, 0.6499], ["P", 0.0719, 0.04, 0.3217], ["P", 0.0342, 0.6516, 0.4542], ["O", 0.8416, 0.04, 0.7277], ["P", 0.1776, 0.2195, 0.7496], ["O", 0.4325, 0.3106, 0.4004], ["P", 0.0981, 0.3897, 0.6411], ["O", 0.2342, 0.4302, 0.6548], ["O", 0.3124, 0.98, 0.792], ["O", 0.5633, 0.1819, 0.2647], ["O", 0.8608, 0.3518, 0.4138], ["Nb", 0.15, 0.965, 0.4275], ["O", 0.2006, 0.5119, 0.7492], ["O", 0.3533, 0.0734, 0.427], ["O", 0.9031, 0.9566, 0.8538], ["O", 0.2879, 0.7045, 0.9036], ["O", 0.5728, 0.6799, 0.6908], ["P", 0.1562, 0.9847, 0.2308], ["O", 0.228, 0.3909, 0.3843], ["O", 0.6386, 0.7049, 0.5988], ["P", 0.5688, 0.171, 0.6808], ["O", 0.983, 0.5382, 0.8601], ["P", 0.7944, 0.8105, 0.3435], ["O", 0.4632, 0.5023, 0.5572], ["O", 0.3123, 0.67, 0.4812], ["O", 0.4071, 0.6843, 0.5863], ["O", 0.7179, 0.449, 0.3801], ["O", 0.8159, 0.1686, 0.5997], ["O", 0.2636, 0.5338, 0.8391], ["O", 0.4958, 0.5145, 0.3375], ["O", 0.1716, 0.0739, 0.484], ["P", 0.1021, 0.0717, 0.6247], ["O", 0.9786, 0.2811, 0.6728], ["P", 0.8454, 0.5946, 0.373], ["O", 0.4585, 0.0868, 0.7242], ["O", 0.3548, 0.8173, 0.4055], ["O", 0.4854, 0.742, 0.8506], ["O", 0.539, 0.5922, 0.2517], ["P", 0.8619, 0.7257, 0.7054], ["O", 0.7728, 0.5701, 0.7138], ["H", 0.9338, 0.8278, 0.2277], ["H", 0.8851, 0.1496, 0.2382], ["H", 0.7697, 0.0149, 0.2192], ["H", 0.3139, 0.191, 0.2139], ["H", 0.0343, 0.2583, 0.9033], ["H", 0.9329, 0.4492, 0.8466], ["H", 0.241, 0.821, 0.8935], ["H", 0.9778, 0.5956, 0.8355]]}, "structure_after_r2scan": {"lattice_angstrom": [[11.46, 0.0, 0.0], [-5.73, 9.924, 0.0], [0.0, 0.0, 27.619]], "sites_fractional": [["Mo", 0.1516, 0.6479, 0.0615], ["Se", 0.8173, 0.3115, 0.001], ["Se", 0.818, 0.3125, 0.1221], ["Mo", 0.3137, 0.9787, 0.0611], ["Se", 0.9825, 0.6417, 0.0005], ["Se", 0.9819, 0.644, 0.1218], ["Mo", 0.153, 0.1489, 0.0597], ["Se", 0.8162, 0.8133, 0.0002], ["Se", 0.8178, 0.8121, 0.121], ["Mo", 0.3139, 0.4786, 0.0603], ["Se", 0.9818, 0.143, 0.001], ["Se", 0.9842, 0.1427, 0.1216], ["Mo", 0.4827, 0.8082, 0.0623], ["Se", 0.1474, 0.4786, 0.001], ["Se", 0.1489, 0.478, 0.1214], ["Mo", 0.4834, 0.3091, 0.0606], ["Se", 0.1487, 0.9775, 0.9997], ["Se", 0.1463, 0.9777, 0.1184], ["Mo", 0.6523, 0.648, 0.0608], ["Se", 0.3189, 0.3139, 0.9998], ["Se", 0.3174, 0.3134, 0.12], ["Mo", 0.8128, 0.978, 0.0616], ["Se", 0.4829, 0.6452, 0.0007], ["Se", 0.4825, 0.6416, 0.1217], ["Mo", 0.6533, 0.147, 0.0614], ["Se", 0.3182, 0.8139, 0.0024], ["Se", 0.3168, 0.8138, 0.1224], ["Mo", 0.8136, 0.4773, 0.0613], ["Se", 0.4843, 0.1436, 0.0008], ["Se", 0.4832, 0.1434, 0.121], ["Mo", 0.9814, 0.807, 0.0598], ["Se", 0.6495, 0.4784, 0.0007], ["Se", 0.6478, 0.4781, 0.1211], ["Mo", 0.9825, 0.3075, 0.0614], ["Se", 0.6464, 0.9764, 0.0017], ["Se", 0.6483, 0.978, 0.1224], ["O", 0.9023, 0.6307, 0.4246], ["O", 0.1211, 0.6399, 0.4089], ["Nb", 0.8644, 0.9638, 0.785], ["P", 0.8777, 0.0902, 0.8691], ["O", 0.6829, 0.132, 0.6915], ["P", 0.4552, 0.1951, 0.3983], ["O", 0.2212, 0.918, 0.2175], ["O", 0.9716, 0.0566, 0.6408], ["O", 0.577, 0.7184, 0.5147], ["O", 0.8342, 0.4382, 0.6572], ["O", 0.2387, 0.7072, 0.3261], ["P", 0.7096, 0.4514, 0.6737], ["P", 0.2131, 0.836, 0.8188], ["O", 0.4497, 0.1463, 0.3446], ["P", 0.5775, 0.3166, 0.235], ["O", 0.8344, 0.1046, 0.816], ["O", 0.1074, 0.0834, 0.5692], ["O", 0.6337, 0.4762, 0.6377], ["O", 0.6698, 0.8128, 0.7908], ["O", 0.7877, 0.0761, 0.909], ["O", 0.161, 0.0111, 0.2901], ["O", 0.5453, 0.9951, 0.3173], ["O", 0.5719, 0.404, 0.2806], ["O", 0.004, 0.7415, 0.6928], ["O", 0.6992, 0.2476, 0.3341], ["P", 0.8663, 0.9695, 0.4311], ["O", 0.9448, 0.629, 0.332], ["P", 0.6662, 0.7593, 0.652], ["O", 0.0545, 0.3258, 0.586], ["O", 0.4466, 0.6612, 0.4086], ["O", 0.9547, 0.6384, 0.5994], ["O", 0.3153, 0.059, 0.5522], ["P", 0.3299, 0.6804, 0.8561], ["P", 0.4695, 0.4611, 0.2853], ["P", 0.2372, 0.1187, 0.5355], ["O", 0.5201, 0.1617, 0.6344], ["O", 0.3158, 0.1781, 0.7569], ["O", 0.7717, 0.897, 0.4758], ["P", 0.7368, 0.3205, 0.3849], ["O", 0.8765, 0.8078, 0.7493], ["O", 0.2258, 0.8806, 0.8724], ["O", 0.9553, 0.903, 0.4312], ["O", 0.9405, 0.8871, 0.3295], ["P", 0.5092, 0.648, 0.5653], ["O", 0.1417, 0.072, 0.3726], ["O", 0.0662, 0.511, 0.6355], ["O", 0.0204, 0.1307, 0.3051], ["O", 0.713, 0.378, 0.2142], ["O", 0.8819, 0.3951, 0.5734], ["O", 0.5506, 0.8726, 0.4567], ["O", 0.457, 0.2785, 0.2042], ["O", 0.1081, 0.8062, 0.4644], ["O", 0.0258, 0.2157, 0.8748], ["O", 0.6534, 0.9603, 0.5417], ["P", 0.1409, 0.8544, 0.6675], ["O", 0.8143, 0.7673, 0.6604], ["Nb", 0.829, 0.0987, 0.6637], ["O", 0.6356, 0.3213, 0.707], ["P", 0.4401, 0.3947, 0.5123], ["P", 0.2905, 0.4895, 0.7845], ["O", 0.0057, 0.5603, 0.4928], ["O", 0.0822, 0.7712, 0.7954], ["Nb", 0.3903, 0.4684, 0.3987], ["P", 0.6794, 0.7277, 0.2473], ["O", 0.9254, 0.113, 0.4257], ["P", 0.5592, 0.1269, 0.3132], ["O", 0.331, 0.3677, 0.2716], ["O", 0.2627, 0.3417, 0.7931], ["O", 0.0861, 0.9214, 0.6326], ["O", 0.2028, 0.1336, 0.2111], ["O", 0.1996, 0.9602, 0.7132], ["P", 0.225, 0.7564, 0.3726], ["O", 0.6653, 0.8221, 0.2151], ["P", 0.9396, 0.5094, 0.6125], ["P", 0.5671, 0.6845, 0.8175], ["O", 0.5409, 0.3568, 0.5016], ["O", 0.8275, 0.1099, 0.214], ["O", 0.4496, 0.588, 0.7799], ["O", 0.6163, 0.6121, 0.8464], ["O", 0.2319, 0.809, 0.6532], ["P", 0.4065, 0.7459, 0.4407], ["O", 0.7912, 0.6982, 0.2436], ["O", 0.2944, 0.7562, 0.815], ["P", 0.3226, 0.053, 0.7445], ["O", 0.8944, 0.2291, 0.5132], ["O", 0.7054, 0.9087, 0.6485], ["O", 0.9969, 0.9235, 0.2198], ["O", 0.0714, 0.0895, 0.7805], ["O", 0.7629, 0.8883, 0.3853], ["O", 0.3928, 0.4495, 0.4707], ["O", 0.6016, 0.2335, 0.4157], ["O", 0.1829, 0.8662, 0.3761], ["O", 0.3034, 0.2775, 0.5356], ["P", 0.9075, 0.2711, 0.5628], ["O", 0.7649, 0.6772, 0.3679], ["P", 0.6372, 0.874, 0.5013], ["O", 0.6931, 0.7905, 0.3049], ["O", 0.2295, 0.1689, 0.6519], ["P", 0.0706, 0.0452, 0.3229], ["P", 0.0375, 0.6511, 0.4526], ["O", 0.8479, 0.0418, 0.7292], ["P", 0.1795, 0.2144, 0.7513], ["O", 0.4331, 0.3122, 0.398], ["P", 0.0986, 0.3893, 0.6396], ["O", 0.2358, 0.4296, 0.6517], ["O", 0.3173, 0.9758, 0.7919], ["O", 0.5447, 0.1755, 0.2628], ["O", 0.861, 0.347, 0.4072], ["Nb", 0.1515, 0.9665, 0.4279], ["O", 0.2087, 0.5071, 0.7487], ["O", 0.3558, 0.0789, 0.4288], ["O", 0.8971, 0.9664, 0.8561], ["O", 0.2897, 0.6994, 0.9043], ["O", 0.5744, 0.6795, 0.6903], ["P", 0.1501, 0.9895, 0.2314], ["O", 0.227, 0.3903, 0.3839], ["O", 0.6431, 0.7067, 0.5984], ["P", 0.5759, 0.1722, 0.682], ["O", 0.0027, 0.5421, 0.8567], ["P", 0.7924, 0.8133, 0.345], ["O", 0.4808, 0.502, 0.5553], ["O", 0.3167, 0.68, 0.4813], ["O", 0.4049, 0.6687, 0.5853], ["O", 0.724, 0.4517, 0.3742], ["O", 0.8144, 0.1645, 0.6016], ["O", 0.2668, 0.5299, 0.8391], ["O", 0.4959, 0.5175, 0.3374], ["O", 0.1695, 0.0745, 0.4848], ["P", 0.108, 0.0732, 0.6261], ["O", 0.9818, 0.2833, 0.6728], ["P", 0.8502, 0.5994, 0.371], ["O", 0.46, 0.0857, 0.7236], ["O", 0.3611, 0.824, 0.4048], ["O", 0.4855, 0.741, 0.8496], ["O", 0.5368, 0.5933, 0.2517], ["P", 0.8641, 0.7256, 0.7057], ["O", 0.775, 0.5703, 0.7153], ["H", 0.9298, 0.828, 0.2299], ["H", 0.9008, 0.1406, 0.237], ["H", 0.7747, 0.013, 0.2191], ["H", 0.3041, 0.1958, 0.2137], ["H", 0.0355, 0.2653, 0.9042], ["H", 0.9542, 0.45, 0.8459], ["H", 0.2411, 0.8205, 0.8943], ["H", 0.9799, 0.5905, 0.8335]]}, "definitions": "The barrier for holes is the channel's valence edge less the insulator's, and that for electrons is the insulator's conduction edge less the channel's. By our own rule, the glass's valence edge passes over one filled level for every 20 anions, which in oxides usually puts it 0.2 to 0.7 eV under the highest, and with nitrogen can put it further. Its conduction edge passes over up to as many empty levels that are spread over fewer than ten atoms.", "notes_on_the_results": {"why_null": "Most of this design's stacks have no gap, so charge can cross their interfaces and pin the line-up. The mean barriers are left null, as are those of each stack with no gap."}, "run_times": ["r²SCAN and HSE06 on the channel in our DFT code, 2 runs (3 to 12 atoms): 10 to 58 s each on 16 vCPUs (AMD EPYC).", "melt, quench and vibrations of the glass with PET-MAD, 6 runs (105 atoms): 2,076 to 3,043 s each on 4 vCPUs (AMD EPYC).", "r²SCAN relaxation of the glass in our DFT code, 6 runs (105 atoms): 503 to 1,063 s each on 16 vCPUs (AMD EPYC, Intel Xeon).", "levels of the glass in our DFT code, once with HSE06 and twice with dielectric-dependent PBE0, 6 runs (105 atoms): 266 to 417 s each on 16 vCPUs (AMD EPYC, Intel Xeon).", "melt and quench of the film with PET-MAD, 16 runs (145 atoms): 1,840 to 4,997 s each on 4 vCPUs (AMD EPYC).", "relaxation of the sheet on the film with PET-MAD and D3, 16 runs (181 atoms): 551 to 871 s each on 4 vCPUs (AMD EPYC).", "r²SCAN+rVV10 relaxation of the stack in our DFT code, 16 runs (181 atoms): 89 to 230 s each on 16 vCPUs (AMD EPYC, Intel Xeon)."]}